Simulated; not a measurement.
{"formula": "Zr3RhS", "space_group": "Cmcm", "property": "Bader charges", "method": {"name": "r²SCAN, with Bader's analysis of the density", "program": "our DFT code", "known_error": "In our tests on over 100 crystals, our DFT code's and VASP's mean charges of an element differed by 0.01 e in the median, and by about 0.3 e at most, in perchlorates, where our DFT code's match a calculation with all the electrons."}, "notes": ["Sites are numbered by element in the order of the structure's list, and are given only where an element's atoms differ by 0.05 e or more.", "A Bader charge is not an oxidation state: in a salt it's usually smaller, and in an alloy it also counts how the atoms share the space.", "Our own script averages the atoms' charges, and gives any maximum of the density on a bond between two like atoms of a non-metal or metalloid to those atoms.", "Electrons between the atoms, as in an electride, count as an atom's unless the density has a maximum there."], "structure": {"cell": {"a": 3.503, "b": 11.843, "c": 9.451}, "sites": [["Zr", "4c", 0, 0.0738, 0.25], ["Zr", "8f", 0, 0.3509, 0.0736], ["Rh", "4c", 0, 0.7462, 0.25], ["S", "4a", 0, 0, 0]], "relaxed_in": "r²SCAN", "starting_structure": "a calculated one from the Open Quantum Materials Database"}, "values": {"mean_charges_e": {"Zr": 1.36, "Rh": -2.36, "S": -1.71}, "charges_of_unlike_sites_e": {"Zr1": 1.39, "Zr2": 1.34}, "mean_basin_volumes_Å3": {"Zr": 16.4, "Rh": 27.6, "S": 21.2}}, "ground_state": {"method": "r²SCAN", "program": "our DFT code", "energy_above_hull_meV_per_atom": 0, "magnetic_order": "none"}, "run_times": {"this_property": ["Our DFT code, r²SCAN single point with Bader charges (10 atoms, 450 k-points): 33 s on 4 vCPUs (AMD EPYC)."]}}